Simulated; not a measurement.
{"formula": "YAsO4", "space_group": "I4_1/amd", "property": "the gap and the moments in a hybrid functional", "method": {"name": "a hybrid functional, starting from the crystal as relaxed in r²SCAN", "program": "dft", "settings": {"hybrid": "B3LYP"}, "run_in": "B3LYP", "as_run": ["The DFT code calculated the crystal as relaxed in r²SCAN, with no atom moved, in B3LYP, which has 20% exact exchange at every range, with parameters fitted to molecules."], "in_general": "Bands and any moments are made self-consistent in the hybrid from the ground state's magnetic order, with atoms held and without spin–orbit coupling. The less a crystal screens, the more exact exchange it needs. In our tests against 125 nonmagnetic solids' measured gaps, HSE06 was mostly nearer where PBE0 gave under 5 eV, which averaged 0.5 too wide. PBE0 was nearer above. Beyond 6.5 eV both fell short. The DFT code gives the levels and the moments, and our own scripts find the band edges among them."}, "notes": ["The DFT code calculated the crystal as relaxed in r²SCAN, with no atom moved, in B3LYP, which has 20% exact exchange at every range, with parameters fitted to molecules."], "structure": {"origin_choice": 2, "cell": {"a": 7.067, "c": 6.297}, "sites": [["Y", "4a", 0, 0.75, 0.125], ["As", "4b", 0, 0.25, 0.375], ["O", "16h", 0, 0.0686, 0.2008]], "relaxed_in": "r²SCAN", "starting_structure": "a calculated one from the Materials Project"}, "values": {"band_gap_by_B3LYP_in_eV": 6.36}, "notes_on_the_results": {"notes": ["Band gap (B3LYP): 6.36 eV, direct, at Γ. r²SCAN's own gap is 4.87 eV, and direct."]}, "run_times": {"this_calculation": ["B3LYP single point with band energies (12 atoms, 32 k-points, bands at 2 k-points): 14 s on 16 vCPUs (Intel Xeon)."]}}